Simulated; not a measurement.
{"formula": "Ni5CuGe2", "space_group": "Pbam", "property": "plasma frequency and Fermi velocity", "method": {"name": "r²SCAN", "program": "The DFT code and BoltzTraP2 26.3.1", "known_error": "In our tests on 28 metals, its plasma frequencies missed the measured ones by 13% in the median and were mostly too high, most of all in the magnets Fe and FeSn, at 1.7 and 2.6 times the measured."}, "notes": ["BoltzTraP2 interpolated the bands from 204 irreducible k-points. The sums over the Fermi surface are at 300 K, without spin–orbit coupling. The plasma frequency is Drude's, unscreened. All electrons are taken to have one mean free path λ, which isn't calculated. Correlations that make electrons heavier are left out."], "structure": {"cell": {"a": 5.005, "b": 9.987, "c": 3.584}, "sites": [["Ni", "2a", 0, 0, 0], ["Ni", "4g", 0.0182, 0.2513, 0], ["Ni", "4h", 0.2384, 0.6216, 0.5], ["Cu", "2c", 0, 0.5, 0], ["Ge", "4h", 0.2302, 0.8691, 0.5]], "relaxed_in": "r²SCAN", "starting_structure": "a calculated one from the Alexandria database"}, "values": {"plasma_frequency_eV": 3.47, "rms_fermi_velocity_1e5_m_per_s": 3.57, "resistivity_times_mean_free_path_1e-16_ohm_m2": 15.9, "lowest_plasma_frequency_eV": 3.21, "highest_plasma_frequency_eV": 3.8, "resistivity_times_mean_free_path_along_best_axis_1e-16_ohm_m2": 13.0, "resistivity_times_mean_free_path_along_worst_axis_1e-16_ohm_m2": 18.6}, "ground_state": {"method": "r²SCAN", "program": "dft", "energy_above_hull_meV_per_atom": 19, "magnetic_order": "none"}, "notes_on_the_results": {"notes": ["The plasma frequency is 3.80 eV along a, 3.39 along b and 3.21 along c, with a root mean square of 3.47. On their own k-mesh, these sums have 0.40 states per eV and atom at the Fermi level.", "The resistivity times λ is 13.0 × 10⁻¹⁶ Ω m² along a, 17.1 along b and 18.6 along c, with a harmonic mean of 15.9."]}, "run_times": {"this_property": ["r²SCAN single point with band energies, 3 runs (16 atoms, 240 k-points): from 9 s (bands at 88 k-points) to 45 s (bands at 320 k-points) on 16 vCPUs, summing to 68 s.", "BoltzTraP2, band interpolation and Boltzmann transport, 2 runs (16 atoms, 8 bands): 3 s (88 irreducible k-points) and 4 s (204 irreducible k-points) on 4 vCPUs (AMD EPYC).", "Together these used 19 vCPU-minutes."]}}